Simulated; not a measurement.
{"material": "amorphous Si₇₄C₂₆ at 2.414 g/cm³", "nominal_atomic_percent": {"C": 26.0, "Si": 74.0}, "how_its_cells_were_made": "Learned potentials (NEPs) cooled 6 melts of about 100 atoms (starting temperature 2900 to 3700 K) at 6.6 to 28 K/ps, at the stated density. Of several coolings of each, the amorphous one of lowest energy was annealed by the learned potential PET-MAD. The amorphous ones were 6 from the NEP fitted to PBEsol. VASP, in r²SCAN+rVV10 without spin, then relaxed each glass's atoms at 0 K. Springs hindered gas molecules from forming while it was hot. The density is an input. So fast a quench leaves far more dangling bonds than a real film has, and the composition may really crystallise or unmix.", "cells": 6, "density": {"method": "It's an input.", "g_per_cm3": 2.41}, "pressure": {"method": "The static pressure at that density, in r²SCAN+rVV10 by our DFT code.", "known_error": "It was within 1.5 GPa of VASP's in 19 films. It depends on the quench, and isn't a prediction of a deposited film's stress.", "gpa": -5.6}, "thermal_conductivity": {"method": "Calculated by the harmonic theory of Allen and Feldman, in r²SCAN+rVV10 without spin, by our plane-wave PAW DFT code. That relaxed each cell's atoms again at its volume, to 0.003 eV/Å, and found its force constants by perturbation theory, at 500 eV and the k-point (¼, ¼, ¼). They were interpolated to 4×4×4 wavevectors, with the long-ranged forces of the Born charges. Those forces are left out in cells 1, 3, 4 and 6, where the filled and empty levels at that k-point, which may be a defect's, lie within 0.5 eV, and the levels there are smeared by 0.05 eV. A mode's diffusivity sums its couplings to the others by the heat flux, and we gave that sum's delta function a Gaussian's standard deviation of 1.3 meV, which is four spacings of the lower half of the modes. The modes have Bose–Einstein statistics, and the structure is frozen at every temperature. Anharmonicity, the long free paths of sound waves, any electrons' heat and a film's interfaces are left out.", "known_error": "It failed its check, and can read far too low. For 17 films of silicon nitride, silicon and carbon at room temperature, it gave a median 0.7 of the measured value, and 0.4 to 1.0 for eight in ten. It told them apart no better than one constant does. Hydrogenated silicon came out at a third of the measured value, and a bulk diamond-like carbon at under a tenth. Three carbon films read 0.8 to 1.5 at room temperature, and 0.4 to 0.9 at 100 K.", "numerical_tests": "In tests on ten networks' cells, more k-points moved the value at 300 K by 1% or less, and the Born charges' forces by up to 3%. Twice the atoms raised silicon's by 11%. VASP's force constants, with our own sum, agreed within about 1% in one cell.", "cautions": ["Some of these results are doubtful; see the notes after them."], "at_300_k_w_per_m_k": 0.805, "its_standard_error_over_the_cells": 0.01, "by_cell_at_300_k_w_per_m_k": {"1": 0.793, "2": 0.826, "3": 0.764, "4": 0.78, "5": 0.821, "6": 0.847}, "thermal_diffusivity_at_300_k_mm2_per_s": 0.446, "by_temperature_w_per_m_k": {"100 K": 0.419, "150 K": 0.592, "200 K": 0.698, "250 K": 0.763, "300 K": 0.805, "400 K": 0.853, "500 K": 0.878, "600 K": 0.892}, "notes_on_the_results": {"cautions": ["In cell 6, halving or doubling the Gaussian changes the value at 300 K by 10%.", "In every cell, halving or doubling the Gaussian changes the value at 100 K by 15 to 19%."]}}, "minimum_thermal_conductivity": {"method": "Cahill and Pohl's formula, for comparison, with the speeds of sound from Voigt's averages of VASP's r²SCAN+rVV10 elastic constants. For those a learned potential proposed how the ions follow a strain.", "known_error": "For 17 films, the value at 300 K was a median 0.75 of the measured one, and 0.55 to 1.5 for eight in ten. It told them apart no better than one constant does.", "longitudinal_and_transverse_speeds_km_per_s": [8.37, 5.21], "at_300_k_w_per_m_k": 1.2, "at_high_temperature_w_per_m_k": 1.6}, "thermodynamics": {"method": "Our harmonic sums over the same r²SCAN+rVV10 modes of our DFT code, at constant volume.", "known_error": "They weren't checked against measurements. They leave out anharmonicity, expansion, the glass transition and the configurational entropy.", "heat_capacity_j_per_g_k": {"100 K": 0.24, "150 K": 0.417, "200 K": 0.56, "250 K": 0.668, "300 K": 0.748, "400 K": 0.851, "500 K": 0.911, "600 K": 0.947}, "vibrational_entropy_at_300_k_j_per_k_and_mole_of_atoms": 15.6, "zero_point_energy_mev_per_atom": 77.0}, "vibrations": {"method": "Our sums over the same harmonic r²SCAN+rVV10 modes and Allen–Feldman diffusivities of our DFT code, with the cells pooled. A participation ratio is 1 where all atoms share a mode's energy equally.", "known_error": "They weren't checked against measurements. In four cells of various glasses, VASP's wavenumbers agreed within about 5 cm⁻¹ (root mean square). So small a cell describes the lowest band poorly, and overstates a localised mode's participation ratio.", "columns": ["per cent of the modes", "their mean diffusivity in mm²/s", "per cent of the conductivity at 300 K", "their mean participation ratio at Γ", "per cent of the infrared intensity at Γ, by the Born charges of cells 2 and 5"], "by_wavenumber_per_cm": {"0 to 50": [0.1, 7.327, 2.6, null, 0.0], "50 to 100": [1.8, 2.19, 11.9, 0.12, 0.2], "100 to 150": [5.7, 0.83, 14.4, 0.35, 0.6], "150 to 200": [9.7, 0.601, 17.2, 0.41, 0.7], "200 to 250": [9.1, 0.557, 14.3, 0.45, 0.9], "250 to 300": [8.1, 0.536, 11.8, 0.46, 1.0], "300 to 350": [8.9, 0.461, 10.5, 0.44, 1.5], "350 to 400": [9.0, 0.344, 7.5, 0.42, 1.3], "400 to 450": [9.1, 0.241, 4.9, 0.36, 1.6], "450 to 500": [8.5, 0.154, 2.7, 0.29, 1.6], "500 to 550": [5.1, 0.076, 0.7, 0.17, 2.5], "550 to 600": [3.3, 0.038, 0.2, 0.08, 6.3], "600 to 650": [3.8, 0.044, 0.3, 0.09, 11.5], "650 to 700": [5.0, 0.048, 0.3, 0.1, 19.4], "700 to 750": [4.7, 0.056, 0.3, 0.1, 20.6], "750 to 800": [3.6, 0.041, 0.2, 0.07, 17.1], "800 to 850": [2.5, 0.032, 0.1, 0.06, 7.1], "850 to 900": [1.3, 0.021, 0.0, 0.04, 2.9], "900 to 950": [0.3, 0.002, 0.0, 0.03, 0.8], "950 to 1000": [0.2, 0.001, 0.0, 0.02, 1.1], "1000 to 1050": [0.1, 0.002, 0.0, 0.01, 1.5]}}, "run_times": ["r²SCAN+rVV10 relaxation, perturbation theory and Allen–Feldman sums in our DFT code, 4 runs (100 atoms): 585 to 692 s each on 16 vCPUs (AMD EPYC).", "r²SCAN+rVV10 relaxation, perturbation theory with a field and Allen–Feldman sums in our DFT code, 2 runs (100 atoms): 746 to 805 s each on 16 vCPUs (AMD EPYC)."]}